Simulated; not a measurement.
{"formula": "NbWMo4", "space_group": "C2/m", "property": "relaxed structure and formation energy", "method": {"name": "r²SCAN", "program": "our DFT code", "known_error": "On alloys and other crystals with few anions or none in our tests, it missed measured formation enthalpies by 0.05 eV per atom and volumes by 1.5% on average. Its competing phases and elements may have used any of our builds. Put on one zero, their energies agreed within 0.13 meV per atom in nine of ten, but about one magnetic run in fifty ended in another state."}, "notes": ["A learned potential took the relaxation's first steps, and DFT finished it. No distortion of lower symmetry was looked for, except any that an order of spins or orbitals brings, so the crystal may be unstable against one.", "The values with spin–orbit coupling rest on a further run, with no atom moved. All the others leave it out.", "The hull is built from a list of measured and predicted phases of these elements, in the same method. Most of those were relaxed by a learned potential and then loosely by DFT, which in a few left the potential's cell as it was.", "In our tests the cohesive energies of 22 transition metals missed by 0.4 eV per atom on average, and a compound carries its elements' errors in proportion.", "The states at the Fermi level are averaged over about 0.1 eV.", "A label such as Mo1 counts that element's sites, in the structure's order.", "The formation energy is relative to bcc Nb, bcc W and bcc Mo."], "caution": "Some of these results are doubtful; see the notes after them.", "values": {"formation_energy_eV_per_atom": -0.067, "energy_above_hull_meV_per_atom": 4, "cohesive_energy_eV_per_atom": 6.22, "band_gap_eV": 0.0, "states_at_fermi_level_per_eV_per_atom": 0.48, "unenhanced_sommerfeld_coefficient_mJ_per_K2_per_mol_of_atoms": 1.13, "density_g_per_cm3": 11.41, "volume_Å3_per_atom": 16.02, "magnetic_order": "none", "formation_energy_with_spin_orbit_eV_per_atom": -0.064, "band_gap_with_spin_orbit_eV": 0.0, "states_at_fermi_level_with_spin_orbit_per_eV_per_atom": 0.47, "dimensions_of_bonding": 3, "is_polar": false, "nearest_neighbours_Å": {"Mo–Mo": 2.7, "W–Mo": 2.74, "Nb–Mo": 2.76}, "neighbours": {"Nb": "10 Mo (4 at 2.76, 4 at 2.78 and 2 at 3.17 Å), 2 Nb at 3.18 Å and 2 W at 3.18 Å", "W": "10 Mo (4 at 2.74, 4 at 2.76 and 2 at 3.15 Å), 2 W at 3.18 Å and 2 Nb at 3.18 Å", "Mo1": "9 Mo (4 at 2.70 to 2.73 and 5 at 3.15 to 3.21 Å), 3 W (2 at 2.76 and 1 at 3.15 Å) and 2 Nb at 2.78 Å", "Mo2": "9 Mo (4 at 2.73 to 2.76 and 5 at 3.15 to 3.21 Å), 2 W at 2.74 Å and 3 Nb (2 at 2.76 and 1 at 3.17 Å)"}, "lowest_mixture_of_other_formulas": [{"formula": "NbWMo2", "space_group": "Fm-3m", "share_of_atoms": 0.548, "formation_energy_eV_per_atom": -0.107, "structure_is_from": "OQMD"}, {"formula": "NbMo15", "space_group": "Pm-3m", "share_of_atoms": 0.381, "formation_energy_eV_per_atom": -0.026, "structure_is_by_analogy": true}, {"formula": "NbW5Mo6", "space_group": "Immm", "share_of_atoms": 0.071, "formation_energy_eV_per_atom": -0.044, "structure_is_from": "Alexandria"}], "energy_above_that_mixture_meV_per_atom": 4}, "structure": {"cell": {"a": 10.045, "b": 3.175, "c": 6.354, "beta": 108.42}, "sites": [["Nb", "2a", 0, 0, 0], ["W", "2c", 0, 0, 0.5], ["Mo", "4i", 0.3304, 0, 0.6628], ["Mo", "4i", 0.3328, 0, 0.1689]], "relaxed_in": "r²SCAN", "before_relaxation": {"source": "a calculated one from the Alexandria database", "space_group": "C2/m", "cell": {"a": 10.068, "b": 3.189, "c": 6.386, "beta": 108.21}, "sites": [["Nb", "2a", 0, 0, 0], ["W", "2c", 0, 0, 0.5], ["Mo", "4i", 0.3309, 0, 0.6633], ["Mo", "4i", 0.3328, 0, 0.1689]]}}, "repeats": [{"of": "relaxation and ground state", "report": ["VASP relaxed NbWMo₄ again in r²SCAN, from our DFT code's structure but with its own starting spins, with VASP's own PAW files and energies of the elements. Our DFT code's values are in brackets.", "It has space group C2/m, with a = 10.056 Å (10.045 Å), b = 3.177 Å (3.175 Å), c = 6.347 Å (6.354 Å), β = 108.47° (108.42°), and no atom shifted by more than 0.002 Å within the cell.", "Formation energy: −0.064 eV per atom (−0.067).", "Volume: 16.02 Å³ per atom (16.02).", "Gap: 0.00 eV (0.00)."], "run_times": {"this_calculation": ["The learned potential PET-OMat, finite-difference Hessian to precondition DFT's relaxation, 2 runs (6 atoms): 12 to 13 s each on 4 vCPUs (AMD EPYC)."]}}], "notes_on_the_results": {"notes": ["Another structure of this formula, one built by analogy with a form of VWMo₄, in space group Cmmm, lies 4 meV per atom below the crystal, which counts as a tie, and has nearly the same volume.", "The relaxed crystal is itself among the listed phases, one from Alexandria.", "No lower state came from starting with parallel spins."]}, "run_times": {"relaxation_and_ground_state": ["The learned potential PET-MAD, first guess at the structure, which DFT may not use (6 atoms): 17 s on 4 vCPUs (AMD EPYC).", "Our DFT code, r²SCAN single point, 5 runs (6 atoms): from 9 s (108 k-points, spin-polarised) to 25 s (972 k-points) on 4 vCPUs (AMD EPYC), summing to 84 s.", "Our DFT code, r²SCAN relaxation, 2 runs (6 atoms): 13 s (432 k-points, 6 steps) and 16 s (972 k-points, 5 steps) on 16 vCPUs (AMD EPYC).", "Our DFT code, r²SCAN single point with band energies (6 atoms, 480 k-points, bands at 614 k-points): 10 s on 16 vCPUs (AMD EPYC).", "Our DFT code, r²SCAN single point with density of states (6 atoms, 225 k-points, 1,800-point k-mesh for the density of states): 7 s on 16 vCPUs (AMD EPYC).", "Our DFT code, r²SCAN+SOC single point with density of states (6 atoms, 225 k-points, 1,800-point k-mesh for the density of states): 25 s on 16 vCPUs (AMD EPYC).", "Together these used 26 vCPU-minutes."]}}